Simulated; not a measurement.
{"formula": "Zr3O3N2", "space_group": "Cmcm", "property": "Seebeck coefficient against doping and temperature", "of": {"carriers": "holes"}, "method": {"name": "Boltzmann equation at a constant relaxation time, on r²SCAN's bands with spin–orbit coupling", "program": "The DFT code and BoltzTraP2 26.3.1", "known_error": "In our only tests with gaps over 1 eV in r²SCAN, on three oxides and TiCoSb, whose gaps reach 2.2 eV, it fell short of all 14 measured coefficients, typically by a third. Our checks add no k-points between the lines that a note describes, so a value can occasionally be off by several times what they show, above all where many bands cross near an edge, as in a supercell."}, "notes": ["Each mass is that of one parabolic band with as many holes and the same conductivity or Seebeck coefficient.", "The values without an axis are for grains of all orientations side by side.", "While one sign of carrier conducts, the coefficient depends on how the relaxation time changes with energy, and not on its length. The second set of values has scattering in proportion to the density of states, which in doped crystals missed measurements by more, nearly always falling short, and sometimes had the wrong sign.", "Doping only moves the Fermi level in the static crystal's bands, which is crude at 10²¹ per cm³. Phonon drag and polarons are left out, and whether the crystal can be so doped or so heated isn't calculated.", "The remaining notes are on the crystal's structure and ground state.", "The gap in r²SCAN is typically 20 to 30% too narrow, by our tests."], "caution": "Some of these results are doubtful; see the notes after them.", "values": {"net_doping_per_cm3": [1e+18, 1e+19, 1e+20, 1e+21], "seebeck_coefficient_microvolt_per_K": {"300 K": [648, 451, 264, 127], "600 K": [775, 576, 380, 198], "900 K": [822, 624, 426, 232]}, "seebeck_coefficient_with_scattering_by_density_of_states_microvolt_per_K": {"300 K": [548, 350, 162, 34], "600 K": [680, 482, 287, 126], "900 K": [757, 559, 363, 183]}, "seebeck_coefficient_by_axis_microvolt_per_K": {"a": {"300 K": [643, 446, 260, 126], "600 K": [774, 576, 380, 199], "900 K": [823, 625, 427, 233]}, "b": {"300 K": [638, 440, 252, 103], "600 K": [752, 554, 357, 175], "900 K": [815, 617, 419, 230]}, "c": {"300 K": [676, 479, 292, 141], "600 K": [785, 586, 389, 199], "900 K": [822, 623, 425, 228]}}, "conductivity_over_relaxation_time_1e18_per_ohm_m_s": {"300 K": [0.026, 0.26, 2.4, 18], "600 K": [0.017, 0.17, 1.7, 15], "900 K": [0.014, 0.14, 1.4, 13]}, "conductivity_over_relaxation_time_by_axis_1e18_per_ohm_m_s": {"a": {"300 K": [0.059, 0.59, 5.6, 41], "600 K": [0.039, 0.39, 3.9, 35], "900 K": [0.032, 0.32, 3.2, 30]}, "b": {"300 K": [0.0065, 0.065, 0.62, 4.3], "600 K": [0.0038, 0.038, 0.37, 3.1], "900 K": [0.0029, 0.029, 0.28, 2.6]}, "c": {"300 K": [0.011, 0.11, 1.1, 10], "600 K": [0.0092, 0.092, 0.92, 8.6], "900 K": [0.0077, 0.077, 0.76, 7.3]}}, "fermi_level_below_the_valence_band_top_eV": {"300 K": [-0.12, -0.06, 0.0, 0.08], "600 K": [-0.33, -0.21, -0.09, 0.04], "900 K": [-0.56, -0.38, -0.2, -0.01]}, "conductivity_mass_in_electron_masses": {"300 K": [1.1, 1.1, 1.2, 1.5], "600 K": [1.6, 1.6, 1.6, 1.8], "900 K": [2.0, 2.0, 2.0, 2.1]}, "seebeck_mass_in_electron_masses": {"300 K": [3.3, 3.3, 3.5, 4.9], "600 K": [4.4, 4.4, 4.5, 4.7], "900 K": [4.3, 4.3, 4.3, 4.2]}, "highest_power_factor_over_relaxation_time_1e10_W_per_m_K2_s": {"300 K": 30, "600 K": 60, "900 K": 72}, "doping_at_that_power_factor_per_cm3": {"300 K": 1e+21, "600 K": 1e+21, "900 K": 1e+21}, "seebeck_coefficient_at_that_power_factor_microvolt_per_K": {"300 K": 127, "600 K": 198, "900 K": 232}, "gap_of_these_bands_eV": 3.26}, "structure": {"cell": {"a": 4.048, "b": 10.643, "c": 10.646}, "sites": [["Zr", "4c", 0, 0.1909, 0.25], ["Zr", "8f", 0, 0.1434, 0.5577], ["O", "4c", 0, 0.753, 0.25], ["O", "8f", 0, 0.0436, 0.1156], ["N", "8f", 0, 0.2987, 0.0789]], "relaxed_in": "r²SCAN", "starting_structure": "a calculated one from the Materials Project"}, "ground_state": {"method": "r²SCAN", "program": "dft", "energy_above_hull_meV_per_atom": 7, "magnetic_order": "none"}, "notes_on_the_results": {"notes": ["The bands have a gap of 3.26 eV, against a gap of 3.26 eV without spin–orbit coupling.", "Within 0.3 eV of their top, the valence bands have maxima at a point near k = (0.24, 0.99, 0) (2 valleys), at Γ (one valley, 0.03 eV lower), at Γ (one valley, 0.11 eV lower), at a point near k = (0.22, 0.99, 0.5) (2 valleys, 0.12 eV lower) and further off at other points. Here k is in the reciprocal axes of the conventional cell. Valleys with a barrier of under 15 meV between them count as one. Where two bands cross, the interpolation can make the crossing look like a valley.", "The sums count the calculated bands' states within 1.2 eV of the band edges, with BoltzTraP2's limit on the Fermi function's argument (fd._FD_XMAX) set to 60. For the second set, our script finds the mean squared velocity at each energy in bins of 0.005 meV, on up to eight randomly shifted k-meshes.", "BoltzTraP2 interpolated the bands from 589 k-points that symmetry leaves distinct, and misses further points near the edges by about 1 meV. The crystal's lattice planes lie up to 10.6 Å apart, so each k-point near a band edge was put on a line of 12 across the zone, at right angles to those planes. As a check, the sums were repeated with lines of half as many, and with a Fourier series that is smoother from one line to the next, each time with other random shifts. That changes the given tables of Seebeck coefficients and conductivities by 3% or less, with a coefficient's size taken as at least 86 μV/K and at most 500.", "The highest power factor is sought among the dopings of 10¹⁷ to 10²¹ per cm³ that give the coefficient the carriers' own sign, and leave the Fermi level within 0.5 eV of the gap. At 300, 600 and 900 K it is still rising at one of those limits."]}, "run_times": {"this_property": ["r²SCAN+SOC single point with band energies, 3 runs (16 atoms, 48 k-points): from 15 s (bands at 40 k-points) to 53 s (bands at 193 k-points) on 16 vCPUs (AMD EPYC), summing to 98 s.", "r²SCAN+SOC single point with band energies, 2 runs (16 atoms, 48 k-points, bands at 151 k-points): 85 s to 1.7 min each on 16 vCPUs (Intel Xeon).", "BoltzTraP2, band interpolation and Boltzmann transport, 3 runs (16 atoms, 12 bands): from 15 s (417 irreducible k-points) to 16 s (589 irreducible k-points) on 4 vCPUs (AMD EPYC), summing to 46 s.", "BoltzTraP2, band interpolation and search for valleys (16 atoms, 12 bands, 293 irreducible k-points): 3 s on 4 vCPUs (AMD EPYC).", "Together these used 79 vCPU-minutes."]}}